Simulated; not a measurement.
{"formula": "Zn3In2O6", "space_group": "R3m", "property": "electronic permittivity and Born charges", "method": {"name": "HSE06 perturbation theory, with the ions held, on the structure from r²SCAN", "program": "dft", "known_error": "In our tests of HSE06 on 19 crystals without moments, the electronic permittivity was typically 2% from the measured one, and at worst 35% too low."}, "notes": ["The indices and the reflectance, at normal incidence, hold well below the gap and above the vibrations, and the polarisability is by Clausius and Mossotti's relation. A single permittivity is a mean over directions, and the single index and the reflectance follow from the mean electronic permittivity. The principal indices are listed lowest first, and the birefringence is their spread.", "Tensors have x along a and y in the plane of a and b, and a Born tensor is that of the atom at its site's listed position, with a row for each direction of the field. An element's sites are numbered in the structure's order.", "The structure's stability wasn't tested in HSE06.", "The remaining notes are on the crystal's structure and ground state.", "The gap of an oxide of Zn, Cd, In or tetravalent Sn in r²SCAN is often half the real one."], "caution": "Some of these results are doubtful; see the notes after them.", "structure": {"cell": {"a": 3.409, "c": 41.712}, "sites": [["Zn", "3a", 0, 0, 0], ["Zn", "3a", 0, 0, 0.1312], ["Zn", "3a", 0, 0, 0.5239], ["In", "3a", 0, 0, 0.2619], ["In", "3a", 0, 0, 0.3992], ["O", "3a", 0, 0, 0.0673], ["O", "3a", 0, 0, 0.1784], ["O", "3a", 0, 0, 0.3471], ["O", "3a", 0, 0, 0.452], ["O", "3a", 0, 0, 0.571], ["O", "3a", 0, 0, 0.9536]], "relaxed_in": "r²SCAN", "starting_structure": "a calculated one from the Alexandria database"}, "values": {"electronic_permittivity": 3.94, "refractive_index": 1.99, "principal_refractive_indices": [1.972, 1.992, 1.992], "birefringence": 0.019, "reflectance_below_the_gap": 0.109, "electronic_polarisability_Å3_per_formula_unit": 16.5, "electronic_permittivity_tensor": [[3.97, 0, 0], [0, 3.97, 0], [0, 0, 3.89]], "born_charges_e": [{"site": "Zn1", "mean": 2.18, "tensor": [[2.11, 0, 0], [0, 2.11, 0], [0, 0, 2.32]]}, {"site": "Zn2", "mean": 2.14, "tensor": [[2.1, 0, 0], [0, 2.1, 0], [0, 0, 2.22]]}, {"site": "Zn3", "mean": 2.19, "tensor": [[2.14, 0, 0], [0, 2.14, 0], [0, 0, 2.3]]}, {"site": "In1", "mean": 3.27, "tensor": [[3.6, 0, 0], [0, 3.6, 0], [0, 0, 2.59]]}, {"site": "In2", "mean": 3.05, "tensor": [[2.92, 0, 0], [0, 2.92, 0], [0, 0, 3.3]]}, {"site": "O1", "mean": -2.11, "tensor": [[-2.29, 0, 0], [0, -2.29, 0], [0, 0, -1.76]]}, {"site": "O2", "mean": -2.14}, {"site": "O3", "mean": -2.13, "tensor": [[-2.12, 0, 0], [0, -2.12, 0], [0, 0, -2.15]]}, {"site": "O4", "mean": -2.13, "tensor": [[-2.11, 0, 0], [0, -2.11, 0], [0, 0, -2.17]]}, {"site": "O5", "mean": -2.16, "tensor": [[-2.12, 0, 0], [0, -2.12, 0], [0, 0, -2.25]]}, {"site": "O6", "mean": -2.15, "tensor": [[-2.09, 0, 0], [0, -2.09, 0], [0, 0, -2.27]]}]}, "ground_state": {"method": "r²SCAN", "program": "dft", "energy_above_hull_meV_per_atom": 84, "magnetic_order": "none"}, "notes_on_the_results": {"notes": ["Those differ slightly, which adds to the error of any difference between the runs, and can by itself fail a check.", "The field's k-mesh was a little too coarse. So HSE06's response is corrected by two thirds of the change that r²SCAN shows from that mesh to a converged one, since HSE06's electronic permittivity changed by about that share in our tests. Uncorrected, the mean electronic permittivity is 3.88.", "Where the gap without exact exchange is narrow or closed, as it is here, HSE06's electronic permittivity can be far off.", "The remaining notes are on the crystal's structure and ground state.", "Another structure of this formula, one from the Materials Project in space group P2_1/m, lies 44 meV per atom below the crystal."]}, "run_times": {"this_property": ["HSE06 single point (11 atoms, 64 k-points): 32 s on 16 vCPUs (Intel Xeon).", "HSE06 DFPT permittivity and Born charges with their ground state (11 atoms, 64 k-points): 20 min on 16 vCPUs (Intel Xeon).", "r²SCAN DFPT permittivity and Born charges with their ground state (11 atoms, 64 k-points): 4.2 min on 4 vCPUs (Intel Xeon).", "r²SCAN DFPT permittivity and Born charges with their ground state (11 atoms, 196 k-points, further k-points of its own for the field's response): 66 s on 16 vCPUs (AMD EPYC).", "Together these used 6.0 vCPU-hours."]}}